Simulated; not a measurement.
{"formula": "Pd2SnSe3", "space_group": "P-3m1", "property": "Bader charges", "method": {"name": "r²SCAN, with Bader's analysis of the density", "program": "our DFT code", "known_error": "In our tests on over 100 crystals, our DFT code's and VASP's mean charges of an element differed by 0.01 e in the median, and by about 0.3 e at most, in perchlorates, where our DFT code's match a calculation with all the electrons."}, "notes": ["Sites are numbered by element in the order of the structure's list, and are given only where an element's atoms differ by 0.05 e or more.", "A Bader charge is not an oxidation state: in a salt it's usually smaller, and in an alloy it also counts how the atoms share the space.", "Our own script averages the atoms' charges, and gives any maximum of the density on a bond between two like atoms of a non-metal or metalloid to those atoms.", "Electrons between the atoms, as in an electride, count as an atom's unless the density has a maximum there.", "The values leave out spin–orbit coupling."], "structure": {"cell": {"a": 7.586, "c": 5.114}, "sites": [["Pd", "1a", 0, 0, 0], ["Pd", "3e", 0.5, 0, 0], ["Sn", "2d", "1/3", "2/3", 0.3579], ["Se", "6i", 0.1737, 0.8263, 0.7492]], "relaxed_in": "r²SCAN", "starting_structure": "a calculated one from the Alexandria database"}, "values": {"mean_charges_e": {"Pd": 0.08, "Sn": 0.87, "Se": -0.34}, "charges_of_unlike_sites_e": {"Pd1": 0.26, "Pd2": 0.02}, "mean_basin_volumes_Å3": {"Pd": 17.6, "Sn": 21.8, "Se": 23.5}}, "ground_state": {"method": "r²SCAN", "program": "our DFT code", "energy_above_hull_meV_per_atom": 52, "magnetic_order": "none"}, "run_times": {"this_property": ["Our DFT code, r²SCAN single point with Bader charges (12 atoms, 480 k-points): 12 s on 16 vCPUs (AMD EPYC)."]}}